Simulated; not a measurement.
{"formula": "Ti3PdPtIn3", "space_group": "P-6", "property": "electric field gradients and quadrupole couplings", "method": {"name": "r²SCAN", "program": "our DFT code", "known_error": "These runs use our DFT code's usual PAW data, as the ground state did."}, "notes": ["The gradients are for atoms at rest. Vzz is the tensor's principal value of largest size. A coupling is the size of eQVzz/h, for the isotope's tabulated quadrupole moment Q (Stone, IAEA, INDC(NDS)-0833, 2021).", "Spin–orbit coupling is left out, which can move the gradients at and beside Pt and In. In our tests it moved some heavy elements' by next to nothing, and Bi's in Bi₂Se₃ by over half.", "We haven't compared a gradient at Pt with measurement, so the known error doesn't cover it.", "The remaining notes are on the crystal's structure and ground state.", "r²SCAN can give a metal moments that are too large, or that the real one lacks, and can choose the wrong order."], "caution": "Some of these results are doubtful; see the notes after them.", "values": {"sites": {"Ti": {"Vzz_1e21_V_per_m2": 4.57, "asymmetry": 0.34, "isotope": "49Ti", "quadrupole_coupling_size_MHz": 27.3, "highest_NQR_line_MHz": 5.77}, "Pd": {"Vzz_1e21_V_per_m2": 0.78, "asymmetry": 0.15, "isotope": "105Pd", "quadrupole_coupling_size_MHz": 12.4, "highest_NQR_line_MHz": 3.71}, "Pt": {"Vzz_1e21_V_per_m2": 10.1, "asymmetry": 0.01, "Vzz_axis": "along c"}, "In": {"Vzz_1e21_V_per_m2": -9.83, "asymmetry": 0.03, "isotope": "115In", "quadrupole_coupling_size_MHz": 183, "highest_NQR_line_MHz": 30.6}}}, "structure": {"cell": {"a": 7.414, "c": 3.045}, "sites": [["Ti", "3j", 0.0755, 0.3375, 0], ["Pd", "1b", 0, 0, 0.5], ["Pt", "1d", "1/3", "2/3", 0.5], ["In", "3k", 0.4255, 0.3283, 0.5]], "relaxed_in": "r²SCAN", "starting_structure": "a calculated one from the Open Quantum Materials Database"}, "ground_state": {"method": "r²SCAN", "program": "our DFT code", "energy_above_hull_meV_per_atom": 12, "magnetic_order": "ferrimagnetic", "kind_of_order_is_decided_in_this_method": false}, "notes_on_the_results": {"notes": ["By Löwdin's projections in our DFT code, Pt's d orbitals hold 8.93 electrons, and dxy + dx²−y² − (dxz + dyz)/2 − dz² is −0.02, with z along the axis of Vzz. These counts move charge from anions to cations, so they compare only between sites with like neighbours, and to about 0.03 electron. A positive imbalance makes Vzz more positive, but uneven p orbitals, which aren't counted, often outweigh it.", "The gradient at Pd and Pt is what is left of large parts that cancel. In our repeats of gradients over 0.3 × 10²¹ V/m² that passed our other checks, our DFT code's and VASP's sizes differed by over a quarter at 3 of 36 sites of Pd.", "At Ti, Pd and In, a coarser mesh of k-points may change the gradient by up to a quarter, or by 0.04 × 10²¹ V/m² where it is small.", "The gradients are those of the magnetic state, whose order, uneven filling of the orbitals or slight distortion can give a site a gradient or an asymmetry that the structure's symmetry forbids. Where it makes a site's atoms differ, the largest is given. Vzz runs from −9.83 to −9.43 at In. An NQR line leaves out the hyperfine field of that order, which would split it.", "The remaining notes are on the crystal's structure and ground state.", "The magnetic order is undecided, since the lowest states are too close to rank with confidence."]}, "run_times": {"this_property": ["Our DFT code, r²SCAN single point with electric field gradients (8 atoms, 3,267 k-points, spin-polarised): 9.8 min on 16 vCPUs (Intel Xeon).", "Our DFT code, r²SCAN single point with electric field gradients on a coarser k-mesh as a check (8 atoms, 1,575 k-points, spin-polarised): 3.2 min on 16 vCPUs (Intel Xeon).", "Our DFT code, r²SCAN single point (8 atoms, 768 k-points, spin-polarised): 96 s on 16 vCPUs (AMD EPYC).", "Together these used 3.9 vCPU-hours."]}}